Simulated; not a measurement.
{"formula": "InGaF6", "space_group": "P-31c", "property": "large polarons", "method": {"name": "r²SCAN, by Fröhlich's model and Feynman's solution of it, from the band masses, the Born charges and the vibrations at Γ", "program": "dft", "known_error": "In our tests on six simple semiconductors and halides, the electrons' coupling lay within 20% of the value that follows from measurements in five (listed by Devreese, arXiv:cond-mat/0004497) and was half of it in CuCl (whose measured phonon we took from memory), and holes, edges of d or f bands and compounds of Pb, Bi or Po weren't tested."}, "notes": ["Spin–orbit coupling is left out. Where an edge is made of the levels of In, other than s levels, it can change that carrier's mass severalfold, and the other values change with the mass.", "Masses are in electron masses, at the polar phonons' energy from each band edge, and α is the Fröhlich coupling. The model leaves out short-range forces, which can trap a carrier whatever its α.", "Here k is in the reciprocal vectors of the cell that is given.", "The remaining notes are on the crystal's structure and ground state.", "The gap of a halide in r²SCAN is typically 25 to 35% too narrow, by our tests."], "caution": "The crystal's structure or ground state is in some doubt; see the notes after the results.", "structure": {"cell": {"a": 4.991, "c": 9.335}, "sites": [["In", "2c", "1/3", "2/3", 0.25], ["Ga", "2b", 0, 0, 0], ["F", "12i", 0.0145, 0.3153, 0.1179]], "relaxed_in": "r²SCAN", "starting_structure": "a calculated one from the Alexandria database"}, "values": {"electron_frohlich_coupling": 3.33, "electron_polaron_binding_meV": 173, "electron_polaron_mass_m_e": 1.0, "hole_frohlich_coupling": 10.6, "hole_polaron_binding_meV": null, "hole_polaron_mass_m_e": null, "mean_longitudinal_polar_phonon_meV": 50}, "ground_state": {"method": "r²SCAN", "program": "dft", "energy_above_hull_meV_per_atom": 7, "magnetic_order": "none"}, "notes_on_the_results": {"notes": ["ε∞ is 2.28 and ε₀ is 6.23, and 1/ε∞ − 1/ε₀, as a mean over directions, is 0.277. The longitudinal polar modes that screen most lie between 24 and 77 meV. One mean stands for them only roughly.", "Electrons, at Γ: the conductivity mass is 0.50, and α uses ⟨√m⟩² = 0.50. Summed over the polar modes, α is 3.33, and with a mean phonon of 50 meV the length √(ħ/2mω) is 12.4 Å. The polaron is bound by 173 meV, and its mass is 1.0.", "Holes, at a point near k = (0.67, −0.33, 0.11): the conductivity mass is 6.7, and α uses ⟨√m⟩² = 5.0. Summed over the polar modes, α is 10.57, and with a mean phonon of 50 meV the length √(ħ/2mω) is 3.9 Å. The polaron is bound by 732 meV, and its mass is 1200. The polaron's binding and mass count as no value, since so strongly coupled a carrier may well trap itself and hop, which a large polaron's model doesn't describe. At 0.43 Å⁻¹ from this edge the band is still within 0.04 eV of it, where even the heaviest fitted mass would put it 0.14 eV away. So the band is flatter along that way than the model takes it to be, or has another valley there, and these carriers' values are rough. Another valley at Γ, 0.07 eV further from the gap, is left out.", "The remaining notes are on the crystal's structure and ground state.", "The crystal lies 7 meV per atom above another structure of this formula, one from Alexandria in space group R-3."]}, "run_times": {"this_property": ["r²SCAN DFPT Γ-point phonons, permittivity and Born charges with their ground state (16 atoms, 48 k-points, further k-points of its own for the field's response): 29 s on 16 vCPUs (Intel Xeon).", "r²SCAN single point with band energies, 5 runs (16 atoms, 48 k-points): from 4 s (bands at 3 k-points) to 12 s (bands at 56 k-points) on 4 vCPUs (Intel Xeon), summing to 40 s.", "r²SCAN single point with band energies (16 atoms, 48 k-points, bands at 71 k-points): 9 s on 16 vCPUs (Intel Xeon).", "Together these used 13 vCPU-minutes."]}}